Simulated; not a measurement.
{"formula": "Ba2Pd2Ga", "space_group": "C2/c", "property": "optical response and colour of a metal", "method": {"name": "r²SCAN", "program": "dft", "known_error": "In our tests on 21 metals, its reflectance near 633 nm missed the measured one by 4 percentage points in the median, but by 19 to 28 in copper, TiN and AuAl₂, and in an earlier test by 38 in VN."}, "notes": ["The spectrum is that of independent particles, without local fields or spin–orbit coupling. The free electrons' damping isn't calculated, but taken as 0.1 eV. The transitions between bands are smeared by 0.1 eV, and their lifetimes, which would smooth peaks and dips, are left out.", "A reflectance is a flat surface's at normal incidence, and the colour is that of its mirror reflection in daylight. They and ε are means over polarisations. The film is free-standing and has that mean ε, and the sunlight is AM1.5G. The sphere is far smaller than the wavelength, and a value for a range is a mean over photon energy.", "The lowest plasmon is taken as the first energy at which ε₁ rises through zero with an ε₂ under 2, or under 5 if that zero is sharp. The strongest peak of energy loss can lie far higher."], "values": {"unscreened_plasma_energy_of_free_electrons_eV": 2.32, "least_unscreened_plasma_energy_over_polarisations_eV": 1.59, "polarisation_of_plasmon_and_onset": "in the direction in which the crystal conducts best", "lowest_plasmon_eV": 7.15, "interband_onset_eV": null, "reflectance_percent": {"450 nm": 46, "550 nm": 52, "633 nm": 56, "650 nm": 56}, "permittivity_at_633_nm": {"ε1": -3.9, "ε2": 15}, "interband_ε2": {"0.5 eV": 49, "0.75 eV": 46, "1 eV": 35, "1.25 eV": 26, "1.5 eV": 19, "2 eV": 15, "3 eV": 7.9, "5 eV": 4.9}, "plasmonic_quality_−ε1/ε2_at_633_nm": 0.25, "colour_CIELAB": {"L*": 77, "a*": 3, "b*": 7, "C*": 7}, "sunlight_absorbed_by_an_opaque_piece_percent": 45, "daylight_through_a_10_nm_film_percent": 36, "width_of_hyperbolic_range_eV": 0.0, "absorption_of_a_small_sphere_in_water_um2_per_um3": {"400 to 700 nm": 24, "700 to 1350 nm": 6.0}, "mean_interband_ε2_from_800_to_2500_nm": 35}, "structure": {"cell": {"a": 10.561, "b": 6.292, "c": 8.205, "beta": 103.29}, "sites": [["Ba", "8f", 0.1498, 0.1324, 0.1468], ["Pd", "8f", 0.1208, 0.3753, 0.5052], ["Ga", "4e", 0, 0.613, 0.25]], "relaxed_in": "r²SCAN", "starting_structure": "a calculated one from the Alexandria database"}, "ground_state": {"method": "r²SCAN", "program": "dft", "energy_above_hull_meV_per_atom": 23, "magnetic_order": "none"}, "notes_on_the_results": {"notes": ["The free electrons' plasma energy is 2.32 eV (3.1 at 24° from c, 2.0 at 37° from a and 1.6 along b). The plasmon is given for light polarised in the direction in which the crystal conducts best. That polarisation's ε₁ first rises through zero at 0.63 eV, but with an ε₂ of 62 that is too damped to count as a plasmon. The lowest zero that is sharp, or has little loss, is the plasmon at 7.15 eV.", "For light polarised in the direction in which the crystal conducts best, the ε₂ of the transitions between bands is already over 1 at 0.3 eV, the lowest energy that is looked at, so no onset is given. A clear window, in which it stays under 1 just above the plasmon, is looked for only where the plasmon lies under 5 eV.", "At 633 nm, by axis, ε is −10 + 13i at 20° from c, −1.4 + 20i at 33° from a and 0.05 + 14i along b. Depending on the polarisation, the reflectance runs from 47 to 67%, a contrast of 19 points by the unrounded values.", "The absorption of a small sphere of it in water has no strong, clear peak between 0.5 and 5 eV, but rises to 96 μm² per μm³ by 5 eV. The sphere's plasmon needs ε₁ near −3.5 and a small ε₂.", "From 2.14 eV to 4.10 eV, ε₁ is negative for one polarisation and positive for another, and that is the widest of several such stretches. But to count as hyperbolic it has to be larger in size than ε₂ in both, and no such range is 0.05 eV wide. Within that stretch it comes nearest at 3.37 eV, where ε is −1.6 + 6.1i at 38° from a and 1.9 + 7.5i along b."]}, "run_times": {"this_property": ["r²SCAN single point with independent-particle optics (10 atoms, 240 k-points, 183 bands, k·p interpolation between the k-points): 2.4 min on 16 vCPUs (Intel Xeon)."]}}